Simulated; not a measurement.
{"formula": "SbO2F", "space_group": "C2/c", "property": "spin–orbit splittings at the band edges", "method": {"name": "r²SCAN with spin–orbit coupling", "program": "dft", "known_error": "In our tests on 11 semiconductors with no atom heavier than tellurium, r²SCAN's split-off energies were typically 5% under the measured ones (in Carrier and Wei, arXiv:cond-mat/0403409), while its gaps are usually too narrow, and its spin splittings have had only one test against measurement (Sakano et al., arXiv:1205.3005)."}, "notes": ["The bands, and so the gap, were made self-consistent with spin–orbit coupling, with no atom moved.", "The crystal has an inversion, which with time reversal keeps every level twofold, so no band's spins are split.", "Coordinates of k are in the reciprocal axes of the conventional cell.", "The remaining notes are on the crystal's structure and ground state.", "The gap in r²SCAN is typically 20 to 30% too narrow, by our tests."], "caution": "The crystal's structure or ground state is in some doubt; see the notes after the results.", "structure": {"cell": {"a": 9.114, "b": 4.899, "c": 5.252, "beta": 120.86}, "sites": [["Sb", "4c", 0.25, 0.25, 0], ["O", "8f", 0.1867, 0.0707, 0.2545], ["F", "4e", 0, 0.6145, 0.25]], "relaxed_in": "r²SCAN", "starting_structure": "a calculated one from the Materials Project"}, "values": {"r²SCAN_gap_without_the_coupling_eV": 2.25, "r²SCAN_gap_with_the_coupling_eV": 2.25, "valence_top_at": "near k = (0.58, 0.42, −0.58)", "conduction_bottom_at": "Γ", "valence_spin_splitting_meV": 0, "valence_spin_splitting_coefficient_α_eV_Å": 0, "conduction_spin_splitting_meV": 0, "conduction_spin_splitting_coefficient_α_eV_Å": 0}, "ground_state": {"method": "r²SCAN", "program": "dft", "energy_above_hull_meV_per_atom": 40, "magnetic_order": "none"}, "notes_on_the_results": {"notes": ["Without the coupling, neither edge is a threefold level that lies clear of the other bands, so no split-off energy is given.", "The remaining notes are on the crystal's structure and ground state.", "The crystal lies 40 meV per atom above another structure of this formula, one from our own calculations in space group P2_1/c, whose strongest bonds, judged by their lengths, form layers."]}, "run_times": {"this_property": ["r²SCAN+SOC single point with band energies (8 atoms, 120 k-points, with a search for the band edges over many further k-points): 6 s on 16 vCPUs (AMD EPYC)."]}}